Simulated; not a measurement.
{"material": "amorphous Zn₀.₆Ho₀.₄O₁.₂ on GaN", "family": "amorphous insulators on GaN and silicon carbide", "design": {"channel": "GaN", "host": "Zn", "guest": "Ho", "share": 0.4, "nitrogen": 0}, "what": "one periodic stack of amorphous Zn₀.₆Ho₀.₄O₁.₂ and GaN(0001), with two interfaces", "formula": "Ga120Ho22Zn33H18N120O75", "method": "Quenched from the melt with the learned potential PET-MAD, and partly relaxed in r²SCAN (our DFT code) with the channel's inner planes held. The barriers use this stack's line-up, HSE06 edges for the channel, and dielectric-dependent PBE0 edges for the vibrating glass. The channel is two mirrored halves, whose backs are capped with hydrogen and face each other across a gap.", "check_against_measurements": {"summary": "Barriers for holes were compared with 18 photoemission values from three groups, mostly of simple oxides on GaN. A change of insulator within one group's values was 0.63 eV off, against 1.03 eV for predicting no change, but among the metal oxides alone it was hardly better than predicting no change. Barriers for electrons failed the same check (1.6 eV off, no better than no change), and oxynitrides, the interface's own dipole and the other properties are unchecked.", "properties": {"barrier for holes": {"bar": "missed, with an error in a change of 0.63 eV, where 0.5 was allowed and predicting no change gives 1.03", "least_change_taken_as_resolved": "0.65 eV"}}, "failed": {"barrier for electrons": "an error in a change of 1.63 eV, against a bar of 0.50 and 1.60 for predicting no change"}}, "known_limit": "Against 12 measured cases on GaN and SiC, ten of this method's conduction edges were within about 0.8 eV, as often high as low. MgO's was about 3 eV too low, and that of an oxide of Al and Ti 1.5 eV too high. So a change in the barrier for electrons between insulators was no better than predicting none. Where our DFT code holds a lanthanide's 4f shell in the core, it uses pslibrary's PAW files with an added f projector. That projector was set by agreement with VASP, so a repeat in VASP isn't wholly independent.", "caveats": ["The learned potential treated Ho as Y. DFT has Ho with its 4f shell in the core, so the edges leave out any 4f levels.", "By our own rule, a cell is partly crystallised if its cations' strongest Bragg peak is over half a perfect crystal's. Glassy ones have 0.15 to 0.4 of it, and some lie between.", "The hybrid's gaps of these glasses can miss those of real films by about 2 eV either way. Silica's is 9.9 eV against a measured 8.9 (Afanas'ev and Stesmans, 2000), and MgO's barriers on GaN are 2.3 eV for holes and 0.1 for electrons, against a measured 1.2 and 2.8 (Supardan and colleagues, 2019)."], "against_photoemission": "This very pair wasn't compared. In the check's ZnO on GaN, the barrier for holes is 0.71 eV below one group's measured value. This design may miss by another amount.", "quench_ps": 14.1, "partly_crystallised": false, "strongest_bragg_peak_of_the_cations": 0.298, "barriers_ev": {"electrons": 0.265, "holes": 0.728}, "r2scan_gap_at_one_k_point_ev": 2.36, "largest_force_left_ev_angstrom": 0.108, "structure_from_learned_potential": {"lattice_angstrom": [[9.567, 5.524, 0.0], [-9.567, 5.524, 0.0], [0.0, 0.0, 47.357]], "sites_fractional": [["Ga", 0.0025, 0.5027, 0.5925], ["Ga", 0.1664, 0.8324, 0.5908], ["Ga", 0.9958, 0.9959, 0.5924], ["Ga", 0.1659, 0.3328, 0.5918], ["Ga", 0.3319, 0.666, 0.5948], ["Ga", 0.3308, 0.1647, 0.5917], ["Ga", 0.4995, 0.4991, 0.591], ["Ga", 0.6624, 0.8307, 0.5915], ["Ga", 0.4954, 0.9974, 0.5943], ["Ga", 0.6687, 0.3335, 0.5931], ["Ga", 0.8316, 0.6651, 0.5906], ["Ga", 0.8309, 0.165, 0.5933], ["N", 0.1685, 0.666, 0.5788], ["N", 0.3334, 0.0002, 0.5787], ["N", 0.1631, 0.1638, 0.579], ["N", 0.3321, 0.5009, 0.5791], ["N", 0.4956, 0.832, 0.5796], ["N", 0.5003, 0.331, 0.5791], ["N", 0.6653, 0.6662, 0.578], ["N", 0.8311, 0.9989, 0.5792], ["N", 0.6636, 0.1639, 0.5799], ["N", 0.8338, 0.4984, 0.5787], ["N", 0.9988, 0.8326, 0.5782], ["N", 0.9978, 0.3325, 0.5795], ["Ga", 0.1674, 0.6662, 0.5377], ["Ga", 0.3341, 0.0002, 0.5376], ["Ga", 0.1662, 0.1662, 0.5377], ["Ga", 0.3331, 0.5008, 0.5378], ["Ga", 0.4987, 0.8331, 0.5382], ["Ga", 0.5004, 0.3329, 0.5377], ["Ga", 0.6665, 0.6668, 0.5371], ["Ga", 0.8332, 0.0002, 0.5378], ["Ga", 0.666, 0.1659, 0.5383], ["Ga", 0.8334, 0.4994, 0.5376], ["Ga", 0.0, 0.8336, 0.5373], ["Ga", 0.9994, 0.3331, 0.538], ["N", 0.0, 0.5, 0.5241], ["N", 0.1667, 0.8333, 0.5241], ["N", 0.0, 0.0, 0.5241], ["N", 0.1667, 0.3333, 0.5241], ["N", 0.3333, 0.6667, 0.5241], ["N", 0.3333, 0.1667, 0.5241], ["N", 0.5, 0.5, 0.5241], ["N", 0.6667, 0.8333, 0.5241], ["N", 0.5, 0.0, 0.5241], ["N", 0.6667, 0.3333, 0.5241], ["N", 0.8333, 0.6667, 0.5241], ["N", 0.8333, 0.1667, 0.5241], ["Ga", 0.0, 0.5, 0.4828], ["Ga", 0.1667, 0.8333, 0.4828], ["Ga", 0.0, 0.0, 0.4828], ["Ga", 0.1667, 0.3333, 0.4828], ["Ga", 0.3333, 0.6667, 0.4828], ["Ga", 0.3333, 0.1667, 0.4828], ["Ga", 0.5, 0.5, 0.4828], ["Ga", 0.6667, 0.8333, 0.4828], ["Ga", 0.5, 0.0, 0.4828], ["Ga", 0.6667, 0.3333, 0.4828], ["Ga", 0.8333, 0.6667, 0.4828], ["Ga", 0.8333, 0.1667, 0.4828], ["N", 0.1667, 0.6667, 0.4693], ["N", 0.3333, 1.0, 0.4693], ["N", 0.1667, 0.1667, 0.4693], ["N", 0.3333, 0.5, 0.4693], ["N", 0.5, 0.8333, 0.4693], ["N", 0.5, 0.3333, 0.4693], ["N", 0.6667, 0.6667, 0.4693], ["N", 0.8333, 1.0, 0.4693], ["N", 0.6667, 0.1667, 0.4693], ["N", 0.8333, 0.5, 0.4693], ["N", 0.0, 0.8333, 0.4693], ["N", 1.0, 0.3333, 0.4693], ["Ga", 0.1667, 0.6667, 0.4279], ["Ga", 0.3333, 1.0, 0.4279], ["Ga", 0.1667, 0.1667, 0.4279], ["Ga", 0.3333, 0.5, 0.4279], ["Ga", 0.5, 0.8333, 0.4279], ["Ga", 0.5, 0.3333, 0.4279], ["Ga", 0.6667, 0.6667, 0.4279], ["Ga", 0.8333, 1.0, 0.4279], ["Ga", 0.6667, 0.1667, 0.4279], ["Ga", 0.8333, 0.5, 0.4279], ["Ga", 0.0, 0.8333, 0.4279], ["Ga", 1.0, 0.3333, 0.4279], ["N", 0.0, 0.5, 0.4144], ["N", 0.1667, 0.8333, 0.4144], ["N", 0.0, 0.0, 0.4144], ["N", 0.1667, 0.3333, 0.4144], ["N", 0.3333, 0.6667, 0.4144], ["N", 0.3333, 0.1667, 0.4144], ["N", 0.5, 0.5, 0.4144], ["N", 0.6667, 0.8333, 0.4144], ["N", 0.5, 0.0, 0.4144], ["N", 0.6667, 0.3333, 0.4144], ["N", 0.8333, 0.6667, 0.4144], ["N", 0.8333, 0.1667, 0.4144], ["Ga", 0.0, 0.5, 0.3731], ["Ga", 0.1667, 0.8333, 0.3731], ["Ga", 0.0, 0.0, 0.3731], ["Ga", 0.1667, 0.3333, 0.3731], ["Ga", 0.3333, 0.6667, 0.3731], ["Ga", 0.3333, 0.1667, 0.3731], ["Ga", 0.5, 0.5, 0.3731], ["Ga", 0.6667, 0.8333, 0.3731], ["Ga", 0.5, 0.0, 0.3731], ["Ga", 0.6667, 0.3333, 0.3731], ["Ga", 0.8333, 0.6667, 0.3731], ["Ga", 0.8333, 0.1667, 0.3731], ["N", 0.1667, 0.6667, 0.3596], ["N", 0.3333, 1.0, 0.3596], ["N", 0.1667, 0.1667, 0.3596], ["N", 0.3333, 0.5, 0.3596], ["N", 0.5, 0.8333, 0.3596], ["N", 0.5, 0.3333, 0.3596], ["N", 0.6667, 0.6667, 0.3596], ["N", 0.8333, 1.0, 0.3596], ["N", 0.6667, 0.1667, 0.3596], ["N", 0.8333, 0.5, 0.3596], ["N", 0.0, 0.8333, 0.3596], ["N", 1.0, 0.3333, 0.3596], ["H", 0.3333, 1.0, 0.338], ["H", 0.1667, 0.1667, 0.338], ["H", 0.3333, 0.5, 0.338], ["H", 0.5, 0.8333, 0.338], ["H", 0.6667, 0.6667, 0.338], ["H", 0.6667, 0.1667, 0.338], ["H", 0.8333, 0.5, 0.338], ["H", 0.0, 0.8333, 0.338], ["H", 1.0, 0.3333, 0.338], ["Ga", 0.9997, 0.503, 0.9988], ["Ga", 0.172, 0.8364, 0.0031], ["Ga", 0.0044, 0.0017, 0.9999], ["Ga", 0.1724, 0.3374, 0.9969], ["Ga", 0.3363, 0.667, 0.0017], ["Ga", 0.3371, 0.1679, 0.9974], ["Ga", 0.5042, 0.5002, 0.998], ["Ga", 0.6721, 0.838, 0.0025], ["Ga", 0.5019, 0.9997, 0.9996], ["Ga", 0.6705, 0.3371, 0.9998], ["Ga", 0.8396, 0.6735, 0.9974], ["Ga", 0.8357, 0.1672, 0.0069], ["N", 0.1679, 0.6651, 0.0141], ["N", 0.3393, 0.0052, 0.014], ["N", 0.1706, 0.1704, 0.0121], ["N", 0.3368, 0.4995, 0.0131], ["N", 0.5021, 0.8346, 0.0145], ["N", 0.5015, 0.3335, 0.013], ["N", 0.671, 0.6677, 0.0125], ["N", 0.8416, 0.0043, 0.0153], ["N", 0.6685, 0.1677, 0.0135], ["N", 0.8363, 0.5062, 0.013], ["N", 0.0022, 0.8353, 0.0138], ["N", 0.004, 0.3367, 0.0121], ["Ga", 0.1667, 0.6661, 0.0551], ["Ga", 0.3346, 0.0019, 0.0549], ["Ga", 0.168, 0.1676, 0.0537], ["Ga", 0.3342, 0.4994, 0.0543], ["Ga", 0.4998, 0.8336, 0.0553], ["Ga", 0.4994, 0.3331, 0.0541], ["Ga", 0.6672, 0.6653, 0.0542], ["Ga", 0.8348, 0.9994, 0.0563], ["Ga", 0.665, 0.1668, 0.0554], ["Ga", 0.8339, 0.5015, 0.0542], ["Ga", 0.9992, 0.8329, 0.0549], ["Ga", 0.0031, 0.3361, 0.0548], ["N", 0.0, 0.5, 0.0684], ["N", 0.1667, 0.8333, 0.0684], ["N", 0.0, 0.0, 0.0684], ["N", 0.1667, 0.3333, 0.0684], ["N", 0.3333, 0.6667, 0.0684], ["N", 0.3333, 0.1667, 0.0684], ["N", 0.5, 0.5, 0.0684], ["N", 0.6667, 0.8333, 0.0684], ["N", 0.5, 0.0, 0.0684], ["N", 0.6667, 0.3333, 0.0684], ["N", 0.8333, 0.6667, 0.0684], ["N", 0.8333, 0.1667, 0.0684], ["Ga", 0.0, 0.5, 0.1097], ["Ga", 0.1667, 0.8333, 0.1097], ["Ga", 0.0, 0.0, 0.1097], ["Ga", 0.1667, 0.3333, 0.1097], ["Ga", 0.3333, 0.6667, 0.1097], ["Ga", 0.3333, 0.1667, 0.1097], ["Ga", 0.5, 0.5, 0.1097], ["Ga", 0.6667, 0.8333, 0.1097], ["Ga", 0.5, 0.0, 0.1097], ["Ga", 0.6667, 0.3333, 0.1097], ["Ga", 0.8333, 0.6667, 0.1097], ["Ga", 0.8333, 0.1667, 0.1097], ["N", 0.1667, 0.6667, 0.1232], ["N", 0.3333, 1.0, 0.1232], ["N", 0.1667, 0.1667, 0.1232], ["N", 0.3333, 0.5, 0.1232], ["N", 0.5, 0.8333, 0.1232], ["N", 0.5, 0.3333, 0.1232], ["N", 0.6667, 0.6667, 0.1232], ["N", 0.8333, 1.0, 0.1232], ["N", 0.6667, 0.1667, 0.1232], ["N", 0.8333, 0.5, 0.1232], ["N", 0.0, 0.8333, 0.1232], ["N", 1.0, 0.3333, 0.1232], ["Ga", 0.1667, 0.6667, 0.1645], ["Ga", 0.3333, 1.0, 0.1645], ["Ga", 0.1667, 0.1667, 0.1645], ["Ga", 0.3333, 0.5, 0.1645], ["Ga", 0.5, 0.8333, 0.1645], ["Ga", 0.5, 0.3333, 0.1645], ["Ga", 0.6667, 0.6667, 0.1645], ["Ga", 0.8333, 1.0, 0.1645], ["Ga", 0.6667, 0.1667, 0.1645], ["Ga", 0.8333, 0.5, 0.1645], ["Ga", 0.0, 0.8333, 0.1645], ["Ga", 1.0, 0.3333, 0.1645], ["N", 0.0, 0.5, 0.178], ["N", 0.1667, 0.8333, 0.178], ["N", 0.0, 0.0, 0.178], ["N", 0.1667, 0.3333, 0.178], ["N", 0.3333, 0.6667, 0.178], ["N", 0.3333, 0.1667, 0.178], ["N", 0.5, 0.5, 0.178], ["N", 0.6667, 0.8333, 0.178], ["N", 0.5, 0.0, 0.178], ["N", 0.6667, 0.3333, 0.178], ["N", 0.8333, 0.6667, 0.178], ["N", 0.8333, 0.1667, 0.178], ["Ga", 0.0, 0.5, 0.2194], ["Ga", 0.1667, 0.8333, 0.2194], ["Ga", 0.0, 0.0, 0.2194], ["Ga", 0.1667, 0.3333, 0.2194], ["Ga", 0.3333, 0.6667, 0.2194], ["Ga", 0.3333, 0.1667, 0.2194], ["Ga", 0.5, 0.5, 0.2194], ["Ga", 0.6667, 0.8333, 0.2194], ["Ga", 0.5, 0.0, 0.2194], ["Ga", 0.6667, 0.3333, 0.2194], ["Ga", 0.8333, 0.6667, 0.2194], ["Ga", 0.8333, 0.1667, 0.2194], ["N", 0.1667, 0.6667, 0.2329], ["N", 0.3333, 1.0, 0.2329], ["N", 0.1667, 0.1667, 0.2329], ["N", 0.3333, 0.5, 0.2329], ["N", 0.5, 0.8333, 0.2329], ["N", 0.5, 0.3333, 0.2329], ["N", 0.6667, 0.6667, 0.2329], ["N", 0.8333, 1.0, 0.2329], ["N", 0.6667, 0.1667, 0.2329], ["N", 0.8333, 0.5, 0.2329], ["N", 0.0, 0.8333, 0.2329], ["N", 1.0, 0.3333, 0.2329], ["H", 0.3333, 1.0, 0.2544], ["H", 0.1667, 0.1667, 0.2544], ["H", 0.3333, 0.5, 0.2544], ["H", 0.5, 0.8333, 0.2544], ["H", 0.6667, 0.6667, 0.2544], ["H", 0.6667, 0.1667, 0.2544], ["H", 0.8333, 0.5, 0.2544], ["H", 0.0, 0.8333, 0.2544], ["H", 1.0, 0.3333, 0.2544], ["Ho", 0.1263, 0.1595, 0.9309], ["O", 0.8253, 0.6619, 0.6295], ["Zn", 0.5122, 0.8598, 0.7693], ["Zn", 0.2708, 0.3623, 0.8125], ["Ho", 0.118, 0.9717, 0.7155], ["O", 0.3375, 0.1602, 0.9584], ["O", 0.3353, 0.3265, 0.9072], ["O", 0.3359, 0.4971, 0.6802], ["O", 0.323, 0.5845, 0.8858], ["O", 0.6524, 0.1522, 0.6873], ["O", 0.1922, 0.4009, 0.7385], ["Ho", 0.981, 0.1954, 0.8241], ["O", 0.4843, 0.9935, 0.6339], ["Ho", 0.3588, 0.3417, 0.7111], ["O", 0.5468, 0.5694, 0.8634], ["O", 0.0146, 0.5171, 0.6319], ["O", 0.8713, 0.3056, 0.7341], ["Zn", 0.0154, 0.6604, 0.7065], ["Zn", 0.3633, 0.0556, 0.7555], ["Zn", 0.0495, 0.8572, 0.9436], ["O", 0.2252, 0.2697, 0.8501], ["Zn", 0.5181, 0.3, 0.8076], ["O", 0.0073, 0.8484, 0.7951], ["O", 0.9191, 0.0556, 0.9089], ["Zn", 0.1683, 0.6642, 0.9472], ["Zn", 0.4947, 0.6413, 0.653], ["Ho", 0.3102, 0.1417, 0.8728], ["O", 0.8435, 0.1089, 0.7856], ["O", 0.0699, 0.8205, 0.6782], ["O", 0.8615, 0.6992, 0.9566], ["O", 0.8478, 0.7866, 0.885], ["O", 0.4994, 0.4925, 0.6297], ["O", 0.6517, 0.8238, 0.6305], ["O", 0.6475, 0.7365, 0.8011], ["O", 0.5001, 0.9882, 0.961], ["O", 0.7128, 0.3601, 0.7941], ["O", 0.5484, 0.0437, 0.7496], ["O", 0.3634, 0.6663, 0.7653], ["O", 0.339, 0.6689, 0.9623], ["Ho", 0.3592, 0.5219, 0.9329], ["O", 0.5119, 0.3639, 0.6797], ["O", 0.7233, 0.4712, 0.9086], ["O", 0.2316, 0.7703, 0.9139], ["Zn", 0.1691, 0.525, 0.7757], ["Zn", 0.0535, 0.7513, 0.7662], ["O", 0.1931, 0.9767, 0.8419], ["O", 0.6717, 0.6766, 0.6745], ["O", 0.0569, 0.6556, 0.8475], ["O", 0.4878, 0.1529, 0.9028], ["Zn", 0.1794, 0.0364, 0.8034], ["O", 0.8277, 0.1624, 0.6327], ["O", 0.8075, 0.2399, 0.8368], ["Ho", 0.496, 0.1787, 0.659], ["O", 0.2119, 0.8782, 0.7434], ["O", 0.4756, 0.8383, 0.6905], ["O", 0.1838, 0.8387, 0.9646], ["O", 0.5043, 0.203, 0.8441], ["Zn", 0.3369, 0.3377, 0.6487], ["O", 0.9262, 0.7327, 0.7325], ["Zn", 0.5364, 0.7279, 0.8804], ["Zn", 0.7505, 0.3363, 0.7051], ["O", 0.3211, 0.1595, 0.6313], ["Zn", 0.8491, 0.9643, 0.874], ["Ho", 0.8008, 0.0706, 0.7281], ["Ho", 0.793, 0.8421, 0.931], ["Ho", 0.5294, 0.3358, 0.9325], ["O", 0.1819, 0.1584, 0.6825], ["O", 0.1789, 0.3455, 0.9579], ["O", 0.17, 0.3306, 0.6309], ["Ho", 0.6092, 0.1162, 0.8693], ["Zn", 0.1339, 0.214, 0.7549], ["O", 0.0048, 0.5594, 0.7775], ["Zn", 0.62, 0.5791, 0.8252], ["Zn", 0.825, 0.4362, 0.7585], ["O", 0.5624, 0.7335, 0.9203], ["O", 0.3304, 0.664, 0.6349], ["O", 0.462, 0.4415, 0.8006], ["Zn", 0.8366, 0.5106, 0.9423], ["O", 0.2822, 0.1667, 0.7396], ["O", 0.5057, 0.5509, 0.7327], ["O", 0.683, 0.3399, 0.6328], ["Zn", 0.6442, 0.8716, 0.8275], ["Ho", 0.2836, 0.8103, 0.665], ["O", 0.6804, 0.4114, 0.7335], ["O", 0.9977, 0.5161, 0.9599], ["Zn", 0.486, 0.0056, 0.7112], ["Ho", 0.2427, 0.7202, 0.8722], ["Ho", 0.9058, 0.4755, 0.8228], ["O", 0.7876, 0.5809, 0.8372], ["O", 0.1704, 0.0032, 0.9103], ["Ho", 0.3736, 0.6441, 0.7172], ["O", 0.1218, 0.4194, 0.8107], ["O", 0.1325, 0.1768, 0.7944], ["Ho", 0.6745, 0.1481, 0.7912], ["O", 0.8843, 0.9638, 0.8329], ["O", 0.1639, 0.8317, 0.6293], ["Zn", 0.5058, 0.5985, 0.7724], ["O", 0.407, 0.9273, 0.8627], ["Zn", 0.8115, 0.815, 0.6491], ["O", 0.9831, 0.9811, 0.6324], ["O", 0.3456, 0.0109, 0.6876], ["Zn", 0.1733, 0.4894, 0.6538], ["O", 0.5031, 0.4932, 0.9591], ["O", 0.532, 0.9404, 0.8081], ["O", 0.1701, 0.6269, 0.7004], ["Zn", 0.7244, 0.5832, 0.8791], ["Ho", 0.7144, 0.602, 0.714], ["Zn", 0.3844, 0.991, 0.8265], ["Ho", 0.3448, 0.986, 0.9325], ["Zn", 0.9787, 0.6622, 0.6489], ["O", 0.3835, 0.1025, 0.7944], ["Ho", 0.6537, 0.9818, 0.6591], ["Zn", 0.346, 0.4342, 0.871], ["O", 0.9977, 0.9897, 0.9608], ["Zn", 0.0532, 0.4129, 0.7146], ["Zn", 0.8569, 0.3495, 0.65], ["Zn", 0.6657, 0.5048, 0.652], ["Zn", 0.5208, 0.8366, 0.9485], ["Ho", 0.8521, 0.9109, 0.7802], ["O", 0.6968, 0.8837, 0.9657], ["O", 0.8433, 0.5215, 0.6828], ["O", 0.6522, 0.9213, 0.8668], ["O", 0.0022, 0.3484, 0.6763], ["Ho", 0.9722, 0.8026, 0.8439], ["O", 0.6833, 0.3465, 0.9619], ["O", 0.8295, 0.0135, 0.6855], ["O", 0.6754, 0.8691, 0.7495], ["Ho", 0.0083, 0.1642, 0.6604], ["O", 0.9765, 0.0386, 0.7405], ["Zn", 0.1549, 0.9896, 0.6491]]}, "structure_after_r2scan": {"lattice_angstrom": [[9.567, 5.524, 0.0], [-9.567, 5.524, 0.0], [0.0, 0.0, 47.357]], "sites_fractional": [["Ga", 0.0008, 0.5018, 0.5926], ["Ga", 0.1664, 0.8334, 0.5911], ["Ga", 0.9946, 0.9947, 0.5928], ["Ga", 0.1644, 0.3314, 0.5922], ["Ga", 0.3302, 0.6653, 0.5951], ["Ga", 0.3302, 0.1646, 0.592], ["Ga", 0.4987, 0.4991, 0.5911], ["Ga", 0.6612, 0.8304, 0.5919], ["Ga", 0.4944, 0.9969, 0.5946], ["Ga", 0.6668, 0.3322, 0.5933], ["Ga", 0.8298, 0.6643, 0.5906], ["Ga", 0.8291, 0.1636, 0.5938], ["N", 0.1673, 0.6661, 0.579], ["N", 0.3332, 0.0004, 0.5787], ["N", 0.162, 0.1628, 0.5792], ["N", 0.3306, 0.5002, 0.5793], ["N", 0.4944, 0.8314, 0.5798], ["N", 0.4994, 0.331, 0.5791], ["N", 0.6642, 0.6664, 0.578], ["N", 0.8301, 0.9981, 0.5794], ["N", 0.6626, 0.1631, 0.58], ["N", 0.8322, 0.4975, 0.5788], ["N", 0.998, 0.8319, 0.5784], ["N", 0.9964, 0.3315, 0.5798], ["Ga", 0.1674, 0.6664, 0.5379], ["Ga", 0.3342, 0.0004, 0.5377], ["Ga", 0.166, 0.166, 0.5378], ["Ga", 0.3328, 0.5008, 0.538], ["Ga", 0.4985, 0.8331, 0.5384], ["Ga", 0.5003, 0.3329, 0.5378], ["Ga", 0.6664, 0.667, 0.5372], ["Ga", 0.8331, 0.0001, 0.538], ["Ga", 0.6658, 0.1658, 0.5385], ["Ga", 0.8332, 0.4992, 0.5377], ["Ga", 1.0, 0.8336, 0.5374], ["Ga", 0.9992, 0.3329, 0.5382], ["N", 0.0, 0.5, 0.5241], ["N", 0.1667, 0.8333, 0.5241], ["N", 0.0, 0.0, 0.5241], ["N", 0.1667, 0.3333, 0.5241], ["N", 0.3333, 0.6667, 0.5241], ["N", 0.3333, 0.1667, 0.5241], ["N", 0.5, 0.5, 0.5241], ["N", 0.6667, 0.8333, 0.5241], ["N", 0.5, 0.0, 0.5241], ["N", 0.6667, 0.3333, 0.5241], ["N", 0.8333, 0.6667, 0.5241], ["N", 0.8333, 0.1667, 0.5241], ["Ga", 0.0, 0.5, 0.4828], ["Ga", 0.1667, 0.8333, 0.4828], ["Ga", 0.0, 0.0, 0.4828], ["Ga", 0.1667, 0.3333, 0.4828], ["Ga", 0.3333, 0.6667, 0.4828], ["Ga", 0.3333, 0.1667, 0.4828], ["Ga", 0.5, 0.5, 0.4828], ["Ga", 0.6667, 0.8333, 0.4828], ["Ga", 0.5, 0.0, 0.4828], ["Ga", 0.6667, 0.3333, 0.4828], ["Ga", 0.8333, 0.6667, 0.4828], ["Ga", 0.8333, 0.1667, 0.4828], ["N", 0.1667, 0.6667, 0.4693], ["N", 0.3333, 1.0, 0.4693], ["N", 0.1667, 0.1667, 0.4693], ["N", 0.3333, 0.5, 0.4693], ["N", 0.5, 0.8333, 0.4693], ["N", 0.5, 0.3333, 0.4693], ["N", 0.6667, 0.6667, 0.4693], ["N", 0.8333, 1.0, 0.4693], ["N", 0.6667, 0.1667, 0.4693], ["N", 0.8333, 0.5, 0.4693], ["N", 0.0, 0.8333, 0.4693], ["N", 1.0, 0.3333, 0.4693], ["Ga", 0.1667, 0.6667, 0.4279], ["Ga", 0.3333, 1.0, 0.4279], ["Ga", 0.1667, 0.1667, 0.4279], ["Ga", 0.3333, 0.5, 0.4279], ["Ga", 0.5, 0.8333, 0.4279], ["Ga", 0.5, 0.3333, 0.4279], ["Ga", 0.6667, 0.6667, 0.4279], ["Ga", 0.8333, 1.0, 0.4279], ["Ga", 0.6667, 0.1667, 0.4279], ["Ga", 0.8333, 0.5, 0.4279], ["Ga", 0.0, 0.8333, 0.4279], ["Ga", 1.0, 0.3333, 0.4279], ["N", 0.0, 0.5, 0.4144], ["N", 0.1667, 0.8333, 0.4144], ["N", 0.0, 0.0, 0.4144], ["N", 0.1667, 0.3333, 0.4144], ["N", 0.3333, 0.6667, 0.4144], ["N", 0.3333, 0.1667, 0.4144], ["N", 0.5, 0.5, 0.4144], ["N", 0.6667, 0.8333, 0.4144], ["N", 0.5, 0.0, 0.4144], ["N", 0.6667, 0.3333, 0.4144], ["N", 0.8333, 0.6667, 0.4144], ["N", 0.8333, 0.1667, 0.4144], ["Ga", 0.0, 0.5, 0.3731], ["Ga", 0.1667, 0.8333, 0.3731], ["Ga", 0.0, 0.0, 0.3731], ["Ga", 0.1667, 0.3333, 0.3731], ["Ga", 0.3333, 0.6667, 0.3731], ["Ga", 0.3333, 0.1667, 0.3731], ["Ga", 0.5, 0.5, 0.3731], ["Ga", 0.6667, 0.8333, 0.3731], ["Ga", 0.5, 0.0, 0.3731], ["Ga", 0.6667, 0.3333, 0.3731], ["Ga", 0.8333, 0.6667, 0.3731], ["Ga", 0.8333, 0.1667, 0.3731], ["N", 0.1667, 0.6667, 0.3596], ["N", 0.3333, 1.0, 0.3596], ["N", 0.1667, 0.1667, 0.3596], ["N", 0.3333, 0.5, 0.3596], ["N", 0.5, 0.8333, 0.3596], ["N", 0.5, 0.3333, 0.3596], ["N", 0.6667, 0.6667, 0.3596], ["N", 0.8333, 1.0, 0.3596], ["N", 0.6667, 0.1667, 0.3596], ["N", 0.8333, 0.5, 0.3596], ["N", 0.0, 0.8333, 0.3596], ["N", 1.0, 0.3333, 0.3596], ["H", 0.3333, 1.0, 0.338], ["H", 0.1667, 0.1667, 0.338], ["H", 0.3333, 0.5, 0.338], ["H", 0.5, 0.8333, 0.338], ["H", 0.6667, 0.6667, 0.338], ["H", 0.6667, 0.1667, 0.338], ["H", 0.8333, 0.5, 0.338], ["H", 0.0, 0.8333, 0.338], ["H", 1.0, 0.3333, 0.338], ["Ga", 0.998, 0.5025, 0.9985], ["Ga", 0.1707, 0.8364, 0.0027], ["Ga", 0.0037, 0.0016, 0.9997], ["Ga", 0.1715, 0.3365, 0.9969], ["Ga", 0.3347, 0.6661, 0.0014], ["Ga", 0.3365, 0.1672, 0.9973], ["Ga", 0.5028, 0.4993, 0.9979], ["Ga", 0.6713, 0.8379, 0.0022], ["Ga", 0.5007, 0.9988, 0.9992], ["Ga", 0.6689, 0.3365, 0.9996], ["Ga", 0.8389, 0.6741, 0.9972], ["Ga", 0.8347, 0.1666, 0.0063], ["N", 0.1667, 0.6649, 0.0138], ["N", 0.3386, 0.0044, 0.0139], ["N", 0.1703, 0.1699, 0.012], ["N", 0.336, 0.4993, 0.013], ["N", 0.5011, 0.8339, 0.0143], ["N", 0.5006, 0.3331, 0.013], ["N", 0.6701, 0.6676, 0.0123], ["N", 0.8408, 0.0041, 0.0152], ["N", 0.6675, 0.1671, 0.0133], ["N", 0.8351, 0.506, 0.0128], ["N", 0.0014, 0.8354, 0.0138], ["N", 0.0032, 0.3366, 0.012], ["Ga", 0.1666, 0.6661, 0.0549], ["Ga", 0.3345, 0.0018, 0.0547], ["Ga", 0.1679, 0.1675, 0.0536], ["Ga", 0.3341, 0.4994, 0.0542], ["Ga", 0.4996, 0.8335, 0.0551], ["Ga", 0.4992, 0.3331, 0.054], ["Ga", 0.6671, 0.6653, 0.054], ["Ga", 0.8348, 0.9995, 0.0561], ["Ga", 0.6648, 0.1667, 0.0551], ["Ga", 0.8337, 0.5017, 0.0541], ["Ga", 0.9991, 0.8329, 0.0547], ["Ga", 0.0029, 0.336, 0.0546], ["N", 0.0, 0.5, 0.0684], ["N", 0.1667, 0.8333, 0.0684], ["N", 0.0, 0.0, 0.0684], ["N", 0.1667, 0.3333, 0.0684], ["N", 0.3333, 0.6667, 0.0684], ["N", 0.3333, 0.1667, 0.0684], ["N", 0.5, 0.5, 0.0684], ["N", 0.6667, 0.8333, 0.0684], ["N", 0.5, 0.0, 0.0684], ["N", 0.6667, 0.3333, 0.0684], ["N", 0.8333, 0.6667, 0.0684], ["N", 0.8333, 0.1667, 0.0684], ["Ga", 0.0, 0.5, 0.1097], ["Ga", 0.1667, 0.8333, 0.1097], ["Ga", 0.0, 0.0, 0.1097], ["Ga", 0.1667, 0.3333, 0.1097], ["Ga", 0.3333, 0.6667, 0.1097], ["Ga", 0.3333, 0.1667, 0.1097], ["Ga", 0.5, 0.5, 0.1097], ["Ga", 0.6667, 0.8333, 0.1097], ["Ga", 0.5, 0.0, 0.1097], ["Ga", 0.6667, 0.3333, 0.1097], ["Ga", 0.8333, 0.6667, 0.1097], ["Ga", 0.8333, 0.1667, 0.1097], ["N", 0.1667, 0.6667, 0.1232], ["N", 0.3333, 1.0, 0.1232], ["N", 0.1667, 0.1667, 0.1232], ["N", 0.3333, 0.5, 0.1232], ["N", 0.5, 0.8333, 0.1232], ["N", 0.5, 0.3333, 0.1232], ["N", 0.6667, 0.6667, 0.1232], ["N", 0.8333, 1.0, 0.1232], ["N", 0.6667, 0.1667, 0.1232], ["N", 0.8333, 0.5, 0.1232], ["N", 0.0, 0.8333, 0.1232], ["N", 1.0, 0.3333, 0.1232], ["Ga", 0.1667, 0.6667, 0.1645], ["Ga", 0.3333, 1.0, 0.1645], ["Ga", 0.1667, 0.1667, 0.1645], ["Ga", 0.3333, 0.5, 0.1645], ["Ga", 0.5, 0.8333, 0.1645], ["Ga", 0.5, 0.3333, 0.1645], ["Ga", 0.6667, 0.6667, 0.1645], ["Ga", 0.8333, 1.0, 0.1645], ["Ga", 0.6667, 0.1667, 0.1645], ["Ga", 0.8333, 0.5, 0.1645], ["Ga", 0.0, 0.8333, 0.1645], ["Ga", 1.0, 0.3333, 0.1645], ["N", 0.0, 0.5, 0.178], ["N", 0.1667, 0.8333, 0.178], ["N", 0.0, 0.0, 0.178], ["N", 0.1667, 0.3333, 0.178], ["N", 0.3333, 0.6667, 0.178], ["N", 0.3333, 0.1667, 0.178], ["N", 0.5, 0.5, 0.178], ["N", 0.6667, 0.8333, 0.178], ["N", 0.5, 0.0, 0.178], ["N", 0.6667, 0.3333, 0.178], ["N", 0.8333, 0.6667, 0.178], ["N", 0.8333, 0.1667, 0.178], ["Ga", 0.0, 0.5, 0.2194], ["Ga", 0.1667, 0.8333, 0.2194], ["Ga", 0.0, 0.0, 0.2194], ["Ga", 0.1667, 0.3333, 0.2194], ["Ga", 0.3333, 0.6667, 0.2194], ["Ga", 0.3333, 0.1667, 0.2194], ["Ga", 0.5, 0.5, 0.2194], ["Ga", 0.6667, 0.8333, 0.2194], ["Ga", 0.5, 0.0, 0.2194], ["Ga", 0.6667, 0.3333, 0.2194], ["Ga", 0.8333, 0.6667, 0.2194], ["Ga", 0.8333, 0.1667, 0.2194], ["N", 0.1667, 0.6667, 0.2329], ["N", 0.3333, 1.0, 0.2329], ["N", 0.1667, 0.1667, 0.2329], ["N", 0.3333, 0.5, 0.2329], ["N", 0.5, 0.8333, 0.2329], ["N", 0.5, 0.3333, 0.2329], ["N", 0.6667, 0.6667, 0.2329], ["N", 0.8333, 1.0, 0.2329], ["N", 0.6667, 0.1667, 0.2329], ["N", 0.8333, 0.5, 0.2329], ["N", 0.0, 0.8333, 0.2329], ["N", 1.0, 0.3333, 0.2329], ["H", 0.3333, 1.0, 0.2544], ["H", 0.1667, 0.1667, 0.2544], ["H", 0.3333, 0.5, 0.2544], ["H", 0.5, 0.8333, 0.2544], ["H", 0.6667, 0.6667, 0.2544], ["H", 0.6667, 0.1667, 0.2544], ["H", 0.8333, 0.5, 0.2544], ["H", 0.0, 0.8333, 0.2544], ["H", 1.0, 0.3333, 0.2544], ["Ho", 0.12, 0.1582, 0.9305], ["O", 0.8229, 0.6605, 0.6295], ["Zn", 0.5035, 0.852, 0.7693], ["Zn", 0.2602, 0.3546, 0.8131], ["Ho", 0.107, 0.961, 0.7159], ["O", 0.338, 0.1579, 0.9583], ["O", 0.3302, 0.3251, 0.9078], ["O", 0.3324, 0.4929, 0.6796], ["O", 0.3148, 0.5832, 0.8868], ["O", 0.644, 0.1454, 0.6876], ["O", 0.1896, 0.384, 0.7339], ["Ho", 0.9672, 0.1917, 0.8232], ["O", 0.4822, 0.9921, 0.6344], ["Ho", 0.3457, 0.3317, 0.7106], ["O", 0.5386, 0.5699, 0.8635], ["O", 0.011, 0.5168, 0.6321], ["O", 0.8633, 0.299, 0.7349], ["Zn", 0.0002, 0.6462, 0.7047], ["Zn", 0.3552, 0.0495, 0.7554], ["Zn", 0.0476, 0.8581, 0.9421], ["O", 0.2199, 0.2657, 0.8509], ["Zn", 0.5056, 0.2924, 0.8076], ["O", 0.9917, 0.8427, 0.7957], ["O", 0.9146, 0.05, 0.9092], ["Zn", 0.1646, 0.6639, 0.947], ["Zn", 0.493, 0.6407, 0.6534], ["Ho", 0.3017, 0.1375, 0.8726], ["O", 0.8348, 0.1059, 0.7857], ["O", 0.0643, 0.8119, 0.6786], ["O", 0.8588, 0.7014, 0.9566], ["O", 0.8431, 0.7854, 0.8847], ["O", 0.5005, 0.4947, 0.6297], ["O", 0.6497, 0.8234, 0.6311], ["O", 0.635, 0.733, 0.8007], ["O", 0.4951, 0.985, 0.9605], ["O", 0.7003, 0.352, 0.7945], ["O", 0.5369, 0.0374, 0.75], ["O", 0.3502, 0.6577, 0.765], ["O", 0.3347, 0.6657, 0.9619], ["Ho", 0.3563, 0.5185, 0.9332], ["O", 0.5016, 0.3573, 0.6796], ["O", 0.7155, 0.4723, 0.909], ["O", 0.2222, 0.7704, 0.9135], ["Zn", 0.1648, 0.5434, 0.7806], ["Zn", 0.0356, 0.7457, 0.7661], ["O", 0.1812, 0.9717, 0.8424], ["O", 0.6698, 0.6725, 0.6749], ["O", 0.0439, 0.6494, 0.848], ["O", 0.4814, 0.1495, 0.9026], ["Zn", 0.1661, 0.0298, 0.8035], ["O", 0.822, 0.1576, 0.6332], ["O", 0.7952, 0.2348, 0.8364], ["Ho", 0.4917, 0.1748, 0.6592], ["O", 0.1989, 0.8722, 0.7446], ["O", 0.4674, 0.829, 0.6904], ["O", 0.1792, 0.8384, 0.9643], ["O", 0.4915, 0.1956, 0.8444], ["Zn", 0.3388, 0.3403, 0.6485], ["O", 0.9147, 0.7224, 0.7316], ["Zn", 0.5263, 0.7265, 0.881], ["Zn", 0.739, 0.3261, 0.7063], ["O", 0.3223, 0.1615, 0.6314], ["Zn", 0.8405, 0.9608, 0.8741], ["Ho", 0.7987, 0.0656, 0.7282], ["Ho", 0.7908, 0.8405, 0.931], ["Ho", 0.523, 0.3319, 0.9321], ["O", 0.1686, 0.1425, 0.6826], ["O", 0.1778, 0.3434, 0.958], ["O", 0.1666, 0.3266, 0.6313], ["Ho", 0.5959, 0.1081, 0.8686], ["Zn", 0.1291, 0.2065, 0.7546], ["O", 0.9915, 0.5566, 0.7799], ["Zn", 0.6089, 0.5781, 0.8252], ["Zn", 0.8166, 0.4302, 0.7591], ["O", 0.5609, 0.7293, 0.9207], ["O", 0.326, 0.6629, 0.6352], ["O", 0.4518, 0.4362, 0.8011], ["Zn", 0.83, 0.5103, 0.9422], ["O", 0.2729, 0.1572, 0.739], ["O", 0.4961, 0.5434, 0.7325], ["O", 0.6766, 0.3347, 0.633], ["Zn", 0.6381, 0.8716, 0.8279], ["Ho", 0.2794, 0.8071, 0.6652], ["O", 0.6712, 0.4041, 0.7342], ["O", 0.9927, 0.5153, 0.9596], ["Zn", 0.4799, 0.997, 0.7111], ["Ho", 0.2306, 0.714, 0.8724], ["Ho", 0.8874, 0.4684, 0.8237], ["O", 0.7759, 0.5768, 0.8374], ["O", 0.1669, 0.0038, 0.9109], ["Ho", 0.3591, 0.6304, 0.7165], ["O", 0.1144, 0.4164, 0.8117], ["O", 0.1209, 0.1721, 0.7946], ["Ho", 0.6641, 0.1418, 0.7902], ["O", 0.8703, 0.9609, 0.8325], ["O", 0.1653, 0.8368, 0.6297], ["Zn", 0.4934, 0.5883, 0.7722], ["O", 0.3947, 0.9189, 0.8624], ["Zn", 0.8085, 0.8128, 0.6496], ["O", 0.9806, 0.9796, 0.6328], ["O", 0.3401, 0.0056, 0.6874], ["Zn", 0.169, 0.4861, 0.654], ["O", 0.4981, 0.4886, 0.9591], ["O", 0.5241, 0.9375, 0.8081], ["O", 0.1622, 0.62, 0.7002], ["Zn", 0.7154, 0.5823, 0.8791], ["Ho", 0.7022, 0.5916, 0.7142], ["Zn", 0.3717, 0.9837, 0.8262], ["Ho", 0.3405, 0.9847, 0.9324], ["Zn", 0.9834, 0.6702, 0.6469], ["O", 0.3692, 0.0951, 0.7946], ["Ho", 0.6488, 0.9792, 0.6594], ["Zn", 0.3381, 0.432, 0.8716], ["O", 0.9963, 0.9907, 0.9607], ["Zn", 0.0441, 0.4029, 0.7146], ["Zn", 0.8523, 0.3518, 0.6512], ["Zn", 0.6643, 0.5012, 0.6526], ["Zn", 0.5181, 0.8344, 0.9481], ["Ho", 0.8405, 0.9077, 0.7807], ["O", 0.6948, 0.8843, 0.9654], ["O", 0.8281, 0.5055, 0.6826], ["O", 0.6427, 0.9194, 0.8674], ["O", 0.9963, 0.3439, 0.6761], ["Ho", 0.9621, 0.7966, 0.8436], ["O", 0.6773, 0.3448, 0.9617], ["O", 0.8249, 0.0129, 0.6857], ["O", 0.6692, 0.8692, 0.7496], ["Ho", 0.0023, 0.1608, 0.6602], ["O", 0.9667, 0.0277, 0.7413], ["Zn", 0.1553, 0.9952, 0.6509]]}, "definitions": "The barrier for holes is the channel's valence edge less the insulator's, and that for electrons is the insulator's conduction edge less the channel's. By our own rule, the glass's valence edge passes over one filled level for every 20 anions, which in oxides usually puts it 0.2 to 0.7 eV under the highest, and with nitrogen can put it further. Its conduction edge passes over up to as many empty levels that are spread over fewer than ten atoms.", "run_times": ["r²SCAN and HSE06 on the channel's crystal in our DFT code (4 atoms): 11 s on 16 vCPUs (Intel Xeon).", "melt, quench and vibrations of the glass with PET-MAD, 6 runs (121 atoms): 2,553 to 4,402 s each on 4 vCPUs (AMD EPYC).", "r²SCAN relaxation of the glass in our DFT code, 6 runs (121 atoms): 184 to 1,174 s each on 16 vCPUs (AMD EPYC, Intel Xeon).", "levels of the glass in our DFT code, once with HSE06 and twice with dielectric-dependent PBE0, 6 runs (121 atoms): 358 to 782 s each on 16 vCPUs (AMD EPYC, Intel Xeon).", "melt and quench of the insulator on the channel with PET-MAD, 10 runs (298 atoms): 1,143 to 1,943 s each on 16 vCPUs (AMD EPYC).", "r²SCAN relaxation of the stack in our DFT code, 10 runs (388 atoms): 489 to 1,181 s each on 16 vCPUs (AMD EPYC, Intel Xeon)."]}